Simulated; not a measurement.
{"formula": "Zr2Al4C5", "space_group": "R-3m", "property": "band gap", "method": {"name": "HSE06, without phonons or spin–orbit coupling", "program": "dft", "known_error": "In our tests HSE06 closed several narrow gaps, of up to 0.3 eV, and an optical one of 0.75 eV. A zero can also be false where the real crystal has a lower symmetry."}, "notes": ["The remaining notes are on the crystal's structure and ground state.", "A measured crystal that otherwise matches it is reported with a distortion to a lower symmetry, which the calculated one lacks."], "values": {"band_gap_eV": 0.0}, "structure": {"cell": {"a": 3.342, "c": 41.013}, "sites": [["Zr", "6c", 0, 0, 0.3665], ["Al", "6c", 0, 0, 0.0891], ["Al", "6c", 0, 0, 0.1891], ["C", "3a", 0, 0, 0], ["C", "6c", 0, 0, 0.1363], ["C", "6c", 0, 0, 0.2662]], "relaxed_in": "r²SCAN", "starting_structure": "a calculated one from the Materials Project"}, "ground_state": {"method": "r²SCAN", "program": "dft", "energy_above_hull_meV_per_atom": 29, "band_gap_eV": 0.0, "magnetic_order": "none"}, "run_times": {"this_property": ["HSE06 single point with band energies (11 atoms, 128 k-points, bands at 1 k-point): 33 s on 16 vCPUs (AMD EPYC)."]}}